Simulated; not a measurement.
{"formula": "NiSeO2", "space_group": "Pm", "property": "phonon spectrum", "method": {"name": "harmonic phonons by finite displacements in r²SCAN+U", "program": "Our DFT code for the forces and phonopy 4.13 for the interpolation, with our own scripts for the force constants and sums", "known_error": "In our tests of r²SCAN, 11 of 136 crystals with a measured structure had an imaginary mode, and in 7 crystals whose lowest mode was at 20i to 73i cm⁻¹, VASP's lay within 9 cm⁻¹ of it."}, "notes": ["The force constants are from frozen waves at 12 distinct wavevectors, on a superlattice that is at least 11 Å across.", "The electrons are smeared by 0.15 eV, which weakens any anomaly that comes from the Fermi surface.", "The zone's boundary is listed only where a wave doubles the cell.", "r²SCAN can invent an imaginary mode in a magnetic metal: in our test it gave a stable ferromagnet (hcp Co) a large one, in two programs.", "The k-points can move a metal's low modes far: in our tests a denser mesh raised one by half in one metal, and made a large imaginary one real in another.", "The dispersion's lines are in the reciprocal axes of the conventional cell, and run from Γ up to the wave that doubles the primitive cell. A point with * is interpolated, which is least sure for the lowest branches, and can make a real mode imaginary.", "A negative frequency is an imaginary one.", "Wavevectors q are in the reciprocal axes of the conventional cell.", "The remaining notes are on the crystal's structure and ground state.", "r²SCAN+U can choose the wrong magnetic order, or give one to a crystal that really has none."], "caution": "Some of these results are doubtful; see the notes after them.", "structure": {"cell": {"a": 5.593, "b": 3.027, "c": 6.754, "beta": 110.89}, "sites": [["Ni", "1a", 0, 0, 0], ["Ni", "1b", 0.3822, 0.5, 0.3575], ["Se", "1a", 0.753, 0, 0.4288], ["Se", "1b", 0.4285, 0.5, 0.8339], ["O", "1a", 0.1626, 0, 0.3117], ["O", "1a", 0.9429, 0, 0.6882], ["O", "1b", 0.281, 0.5, 0.0241], ["O", "1b", 0.7481, 0.5, 0.9881]], "relaxed_in": "r²SCAN+U (U = 2.4 eV on Ni)", "starting_structure": "a calculated one from the Alexandria database"}, "values": {"has_imaginary_modes": true, "most_imaginary_frequency_cm-1": -94, "most_imaginary_at": "q = (1/2, 1/4, −1/2)", "highest_frequency_cm-1": 818, "optical_frequencies_at_gamma_cm-1": [75, 79, 129, 132, 145, 155, 181, 194, 214, 243, 277, 284, 293, 386, 399, 422, 508, 512, 640, 746, 813], "frequencies_at_zone_boundary_cm-1": {"q = (0, 0, 1/2)": [33, 37, 69, 71, 79, 124, 125, 159, 160, 169, 191, 207, 257, 271, 281, 282, 385, 398, 435, 508, 511, 643, 743, 817], "q = (1/2, 0, 1/2)": [41, 61, 79, 85, 99, 126, 142, 143, 146, 179, 191, 203, 247, 284, 288, 293, 384, 396, 417, 499, 499, 654, 738, 817], "q = (1/2, 0, 0)": [44, 52, 77, 80, 106, 113, 136, 159, 163, 173, 186, 188, 261, 282, 285, 295, 384, 398, 417, 499, 500, 649, 740, 818], "q = (1/2, 1/2, 1/2)": [96, 97, 118, 131, 136, 139, 171, 172, 179, 180, 199, 231, 262, 264, 293, 325, 403, 413, 430, 466, 524, 640, 720, 781], "q = (0, 1/2, 0)": [96, 102, 124, 132, 144, 161, 165, 169, 173, 197, 214, 228, 237, 283, 291, 324, 408, 412, 430, 484, 520, 630, 719, 782], "q = (1/2, 1/2, 0)": [99, 101, 114, 124, 133, 140, 152, 176, 178, 185, 220, 224, 252, 279, 293, 329, 402, 409, 429, 460, 527, 637, 720, 780], "q = (0, 1/2, 1/2)": [99, 121, 124, 129, 132, 145, 173, 173, 181, 187, 207, 235, 237, 275, 292, 321, 408, 414, 434, 484, 519, 633, 718, 781]}, "dispersion_cm-1": {"(ζ, 0, 0)": {"ζ = 0": [0, 0, 0, 75, 79, 129, 132, 145, 155, 181, 194, 214, 243, 277, 284, 293, 386, 399, 422, 508, 512, 640, 746, 813], "ζ = 1/24*": [-7, 6, 17, 76, 79, 128, 131, 145, 155, 181, 194, 214, 243, 278, 284, 293, 386, 399, 422, 508, 512, 641, 746, 813], "ζ = 1/8*": [13, 19, 43, 79, 81, 125, 127, 149, 153, 180, 194, 215, 244, 279, 284, 293, 386, 399, 421, 507, 510, 642, 745, 814], "ζ = 1/4*": [30, 35, 70, 78, 99, 118, 121, 149, 154, 176, 191, 212, 249, 282, 284, 293, 385, 398, 420, 504, 506, 645, 743, 815], "ζ = 3/8*": [41, 47, 77, 78, 110, 114, 129, 153, 158, 170, 189, 201, 257, 283, 285, 294, 384, 398, 418, 500, 502, 648, 741, 817], "ζ = 1/2": [44, 52, 77, 80, 106, 113, 136, 159, 163, 173, 186, 188, 261, 282, 285, 295, 384, 398, 417, 499, 500, 649, 740, 818]}, "(0, ζ, 0)": {"ζ = 0": [0, 0, 0, 75, 79, 129, 132, 145, 155, 181, 194, 214, 243, 277, 284, 293, 386, 399, 422, 508, 512, 640, 746, 813], "ζ = 1/8*": [-45, 25, 48, 68, 81, 128, 138, 153, 159, 189, 197, 214, 242, 273, 291, 292, 386, 402, 422, 501, 519, 639, 741, 808], "ζ = 5/24*": [-65, 39, 59, 81, 97, 132, 148, 162, 172, 194, 203, 215, 239, 270, 290, 303, 389, 406, 423, 495, 523, 637, 734, 800], "ζ = 1/4": [-64, 48, 68, 92, 106, 133, 155, 164, 181, 196, 204, 219, 237, 269, 289, 308, 392, 408, 424, 491, 525, 635, 730, 796], "ζ = 3/8*": [54, 85, 105, 124, 134, 142, 161, 168, 193, 200, 206, 229, 233, 278, 288, 321, 402, 412, 428, 485, 523, 632, 721, 786], "ζ = 1/2": [96, 102, 124, 132, 144, 161, 165, 169, 173, 197, 214, 228, 237, 283, 291, 324, 408, 412, 430, 484, 520, 630, 719, 782]}, "(0, 0, ζ)": {"ζ = 0": [0, 0, 0, 75, 79, 129, 132, 145, 155, 181, 194, 214, 243, 277, 284, 293, 386, 399, 422, 508, 512, 640, 746, 813], "ζ = 1/8*": [12, 14, 25, 75, 78, 130, 130, 147, 155, 178, 194, 214, 245, 277, 283, 291, 386, 399, 424, 508, 512, 641, 746, 814], "ζ = 1/4*": [22, 26, 48, 74, 76, 128, 131, 153, 158, 170, 193, 212, 249, 276, 283, 286, 386, 398, 429, 508, 512, 642, 745, 815], "ζ = 3/8*": [30, 34, 66, 73, 74, 126, 127, 157, 161, 167, 192, 209, 254, 274, 282, 282, 385, 398, 433, 508, 511, 642, 744, 816], "ζ = 1/2": [33, 37, 69, 71, 79, 124, 125, 159, 160, 169, 191, 207, 257, 271, 281, 282, 385, 398, 435, 508, 511, 643, 743, 817]}}, "density_of_states": {"bin_width_cm-1": 50, "percent_of_modes": [2, 9, 14, 16, 10, 11, 2, 4, 9, 4, 5, 0, 4, 0, 4, 2, 2], "percent_imaginary": 2.5}, "mean_frequency_cm-1": null, "zero_point_energy_meV_per_atom": null, "vibrational_entropy_J_per_K_mol_atoms": null, "isochoric_heat_capacity_J_per_K_mol_atoms": null}, "ground_state": {"method": "r²SCAN+U", "program": "our DFT code", "energy_above_hull_meV_per_atom": 328, "magnetic_order": "antiferromagnetic"}, "notes_on_the_results": {"notes": ["The imaginary modes weren't calculated again with more k-points, although too few can make one where the bands are steep.", "There are imaginary modes at 4 of the 12 wavevectors that were calculated. The lowest calculated mode is 94i cm⁻¹ at q = (1/2, 1/4, −1/2). It has 58% of its kinetic energy on Se and 32% on Ni. Se moves furthest. So the crystal, as calculated, would distort at 0 K, unless zero-point motion prevents it. Heat can make such a structure stable, which harmonic phonons can't show.", "The sums over the modes don't count as values, since they need every mode to be real. With every imaginary mode, which is 2.5% of all, taken as a real one of the same size, the sums over the zone give a mean frequency of 299 cm⁻¹, a zero-point energy of 55.5 meV per atom, and at 298 K an entropy of 24.9 and a heat capacity of 20.4 J/(K·mol of atoms). The lowest gap in the spectrum runs from 329 to 384 cm⁻¹.", "It's calculated as a metal, without LO–TO splitting, so if the real crystal has a gap, the top of each band of modes may be too low.", "The forces are those of its calculated antiferromagnetic order at 0 K.", "The remaining notes are on the crystal's structure and ground state.", "The crystal comes out as a metal with its U, which suits insulators: a U favours moments, and an order of charges or orbitals that would open a gap can be missed."]}, "run_times": {"this_property": ["Our DFT code, r²SCAN+U single point, 179 runs (spin-polarised): from 47 s (16 atoms, 480 k-points) to 8.7 min (64 atoms, 120 k-points) on 16 vCPUs, summing to 9.5 h.", "Our DFT code, r²SCAN+U single point, 2 runs (64 atoms, 120 k-points, spin-polarised): 2.3 to 2.8 min each on 32 vCPUs (AMD EPYC).", "phonopy, phonon spectrum and thermal properties from given force constants (8 atoms): 2 s on 4 vCPUs (AMD EPYC).", "phonopy, phonon density of states from given force constants (8 atoms): 1 s on 4 vCPUs (AMD EPYC).", "phonopy, phonon dispersion from given force constants (8 atoms): 2 s on 4 vCPUs (AMD EPYC).", "Together these used 154 vCPU-hours."]}}